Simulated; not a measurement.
{"formula": "Sc11Pd4Zn9", "space_group": "Cmmm", "property": "orbital make-up of the electronic states", "method": {"name": "r²SCAN, with Löwdin's projections of the states", "program": "our DFT code", "known_error": "In our tests on 61 crystals, our DFT code and VASP agreed within 0.05 eV on a centre and 1 point on a share nine times in ten, but another choice of orbitals often changes a share by 10 to 60% of itself, and typically moves a centre by 0.1 eV, or by 0.3 for an early metal's d and 0.7 for a metal's p."}, "notes": ["Our DFT code projects the states on free atoms' orbitals, made orthogonal by Löwdin's method, and our own script averages over energy, so counts and shares are approximate.", "A shell's centre is the mean energy of the middle 80% of its filled states, over all its element's atoms, and its marks are the means around their 10% and 90% points. Its count includes its share of the bonds, so a formally empty shell has one too.", "In our tests against measurement (in arXiv:1505.05245 and arXiv:2007.11150), r²SCAN put the d states of Zn and Cd 1.6 to 3.2 eV too high.", "Energies are from the Fermi level, and states are counted down to −12 eV, or −17 for Sc 3d and Zn 3d. A shell may have gaps between its marks, so its centre is a mean and needn't be a level. Weight in a distant band can pull a mark far out, and the centre too.", "Densities of states are of both spins, and are converged to about 5%, except beside narrow peaks and in dips. Those at the Fermi level are averaged over about 0.1 eV, so beside a steep edge they take in its tail.", "The rest of the states lies in shells that aren't named, such as most elements' outer s, or in no orbital, as between the atoms. Most metals' empty p shells aren't projected on, so their neighbours' counts and shares take in part of that weight.", "The d shell of Sc is wide enough to take in part of the neighbours' states, so its weight in the filled states and at the Fermi level can be too high."], "values": {"filled_shells": {"Sc 3d": {"electrons_per_atom": 2.0, "centre_eV": -1.8, "lower_mark_eV": -4.7, "upper_mark_eV": -0.3}, "Pd 4d": {"electrons_per_atom": 9.3, "centre_eV": -3.83, "lower_mark_eV": -4.7, "upper_mark_eV": -2.9}, "Zn 3d": {"electrons_per_atom": 9.9, "centre_eV": -7.23, "lower_mark_eV": -7.4, "upper_mark_eV": -7.1}}, "states_at_the_fermi_level_per_eV_per_atom": 0.64, "mean_states_per_eV_per_atom_in_ranges_from_the_fermi_level": {"−1.5 to 0 eV": 0.58, "−0.3 to 0 eV": 0.59, "0 to 0.3 eV": 0.75, "0 to 1.5 eV": 0.75}, "shares_at_the_fermi_level_percent": {"Sc 3d": 68, "Pd 4d": 3, "Zn 3d": 1, "the rest": 28}, "states_at_the_fermi_level_per_eV_per_atom_of_its_element": {"Sc 3d": 0.95, "Pd 4d": 0.11, "Zn 3d": 0.015}}, "structure": {"cell": {"a": 13.246, "b": 19.697, "c": 3.358}, "sites": [["Sc", "2a", 0, 0, 0], ["Sc", "4g", 0.2649, 0, 0], ["Sc", "4i", 0, 0.1688, 0], ["Sc", "4i", 0, 0.3572, 0], ["Sc", "8p", 0.2415, 0.1712, 0], ["Pd", "8q", 0.1487, 0.4071, 0.5], ["Zn", "2c", 0.5, 0, 0.5], ["Zn", "8q", 0.1092, 0.261, 0.5], ["Zn", "8q", 0.1288, 0.0794, 0.5]], "relaxed_in": "r²SCAN", "starting_structure": "a calculated one from the Alexandria database"}, "ground_state": {"method": "r²SCAN", "program": "our DFT code", "energy_above_hull_meV_per_atom": 19, "magnetic_order": "none"}, "notes_on_the_results": {"notes": ["Within 1.5 eV of the Fermi level the density of states, per eV and atom and averaged over about 0.1 eV, is highest (1.18) at the upper end of that range. Within 1.5 eV of the Fermi level it is lowest (0.48) at the lower end of that range."]}, "run_times": {"this_property": ["Our DFT code, r²SCAN single point with density of states (24 atoms, 176 k-points, 720-point k-mesh for the density of states): 76 s on 16 vCPUs (AMD EPYC)."]}}